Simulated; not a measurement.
{"material": "amorphous SiO₂/largely crystalline HfO₂ with an oxide layer of 75% V and 25% W", "family": "dipole layers between amorphous silica and largely crystalline hafnia", "design": {"dopant": "W", "codopant": "V", "share": 75}, "added_cations_1e14_per_cm2": {"V": 5.44, "W": 1.81}, "method": "Learned potentials made this structure. NEP89 quenched the two films, and PET-MAD relaxed them, and then, with every mass set to 25 u, melted the middle of the stack at 5000 K, held it at 3200 K for 4.5 ps, cooled it to 1400 K in 9 ps and then to 100 K, and relaxed it. r²SCAN at 500 eV (PAW, Γ point, dipole correction) then relaxed it for up to 12 steps, towards 0.12 eV/Å. Atoms tagged 0 stayed where the potentials put them, and those tagged 2 moved as one body. The undoped stacks' and crystalline oxides' values were calculated beforehand in the DFT code, with the same PAW files. A threshold shift is the vacuum step of a blank, which is the same stack with a layer of HfO₂, less this stack's.", "check_against_measurements": "This method missed its check: for six elements, differences between mean shifts were 0.32 V off, where 0.25 was allowed and predicting no change gives 0.44. That supports a large change's direction, and not its size. The other quantities are unchecked. No measured shift was compared for V. No measured shift was compared for W.", "limits": "There is no silicon channel, gate metal or fixed charge, and the layer was put at the interface by hand. The potentials have no explicit long-range electrostatics. PET-MAD's energies favour large dipoles more than r²SCAN's do, so it probably exaggerates differences between layers. The slab's free faces can set its gap. The melt's height is fixed by an assumed volume for each oxide, which the added thickness mostly repeats.", "note": "This is one small glass. Its step scatters from glass to glass by 0.6 to 1.2 V, depending on the layer, so only the mean of many is a prediction. A state's shares are as the DFT code divides it among the atoms, and another division would give other shares.", "zero_of_the_shifts": "The blank only adds HfO₂ to HfO₂, which should shift nothing, yet its vacuum step lies 0.26 ± 0.05 V from that of the stack with no layer, for an unknown cause. So the zero of these shifts is unsure by about that much, and those from the blank were mostly more negative than the measured ones. This layer's mean shift is negative from the blank and positive from the stack with no layer, so the calculation doesn't show which way it moves a threshold.", "threshold_shift_of_all_cells_V": {"mean": -0.19, "standard_error": 0.072, "cells": 119, "mean_from_the_stack_with_no_layer": 0.081}, "r2SCAN": {"vacuum_step_hafnia_less_silica_eV": -1.149, "slab_gap_eV": 1.447, "highest_filled_state_shares": {"O": 0.94, "Si": 0.0, "Hf": 0.06, "V": 0.0, "W": 0.0}, "lowest_empty_state_shares": {"O": 0.23, "Si": 0.0, "Hf": 0.01, "V": 0.74, "W": 0.01}, "threshold_shift_V": -0.854, "largest_force_left_eV_per_angstrom": 0.119, "dopants": {"V": {"effective_coordination_number": 3.83, "oxygen_bond_angstrom": 1.745, "share_of_its_oxygens_on_Si": 0.14, "share_of_its_oxygens_on_Hf": 0.48}, "W": {"effective_coordination_number": 5.24, "oxygen_bond_angstrom": 1.886, "share_of_its_oxygens_on_Si": 0.18, "share_of_its_oxygens_on_Hf": 0.64}}, "Si_O_Si_bridges": 45, "oxygens_on_one_Si": 6, "O_O_bonds": 0}, "structure_from_the_learned_potentials": {"cell_angstrom": [10.5, 10.5, 31.0], "elements": "O O Si O Si Si Si O O O O Si O O O O O O O Si O Si O Si O Si Si O O Si O Si O O O O O Si O O Si O Si Si O O Si O O O O Si Si O O O Si O Si O O O O O O O O Si O Si Si O Hf O O Hf O Hf O O Hf O Hf O O O O O Hf Hf O O Hf O O O O Hf O O Hf O O O O O O O Hf Hf O O O O Hf O Hf O Hf Hf O O Hf Hf Hf O O Hf O O Hf O Hf O O O O Hf O Hf O O O O O O O O V O O O O V O O W V O O V V O O O O O O W O O O V", "tags": "01110001101101101001010101101101101111000100010111111011000110001001110122111111122221211221121121211211112212212122222112221121222221112211212111111111111111111111111111111", "positions_angstrom": [[1.367, 3.552, 9.308], [0.654, 4.928, 11.336], [6.741, 5.058, 9.845], [4.113, 4.941, 11.698], [2.68, 0.043, 7.513], [1.785, 3.06, 7.812], [7.221, 2.867, 6.197], [5.813, 9.393, 15.782], [8.656, 0.55, 11.076], [1.906, 1.447, 7.745], [6.729, 9.281, 11.736], [3.699, 8.454, 12.409], [5.672, 4.278, 8.9], [4.589, 9.536, 13.278], [4.428, 7.093, 12.909], [3.459, 10.0, 8.859], [7.759, 5.522, 18.214], [0.466, 3.497, 6.887], [2.461, 7.602, 8.839], [9.879, 0.982, 12.002], [6.526, 1.433, 5.796], [10.176, 6.031, 11.992], [8.234, 2.994, 7.549], [7.209, 10.457, 10.73], [9.153, 5.465, 6.819], [5.292, 5.95, 12.155], [6.331, 2.632, 11.87], [6.089, 9.77, 7.03], [6.253, 1.255, 11.019], [6.247, 9.451, 13.286], [8.081, 5.749, 9.138], [0.713, 8.838, 11.245], [0.002, 2.312, 11.325], [5.876, 3.805, 6.41], [2.901, 4.29, 13.952], [10.296, 7.481, 11.272], [6.088, 6.252, 10.764], [1.099, 3.43, 10.9], [10.291, 7.312, 8.132], [7.688, 7.738, 7.607], [4.943, 3.433, 7.721], [3.442, 1.567, 19.875], [8.811, 6.591, 7.94], [9.366, 3.856, 6.667], [3.839, 0.305, 6.365], [4.144, 8.629, 10.898], [5.399, 0.698, 6.762], [2.423, 2.972, 11.71], [8.691, 5.369, 12.031], [3.0, 0.609, 17.44], [2.074, 8.449, 12.16], [9.946, 5.69, 14.853], [7.807, 4.557, 13.159], [5.242, 8.067, 8.82], [6.903, 3.808, 10.88], [4.673, 8.069, 17.809], [3.756, 8.474, 9.391], [8.5, 3.417, 5.277], [6.584, 8.789, 8.197], [4.886, 2.75, 12.637], [0.08, 6.347, 13.522], [1.533, 9.385, 7.217], [3.312, 3.668, 7.51], [7.314, 9.8, 9.246], [9.516, 1.236, 13.583], [0.505, 9.265, 9.609], [5.182, 1.82, 7.952], [2.354, 4.694, 15.441], [6.363, 5.331, 13.23], [3.565, 3.708, 12.576], [1.046, 8.33, 8.395], [0.321, 10.174, 12.047], [8.37, 9.666, 24.188], [4.872, 0.602, 25.715], [9.104, 6.912, 15.595], [3.162, 2.628, 18.123], [1.347, 9.282, 22.046], [4.801, 5.461, 20.379], [8.276, 6.854, 21.672], [5.097, 2.908, 17.873], [10.236, 2.7, 21.605], [10.117, 5.534, 23.907], [1.365, 4.415, 24.192], [3.12, 0.278, 23.904], [3.118, 5.525, 23.897], [9.827, 1.484, 19.932], [10.12, 0.283, 23.896], [6.607, 4.368, 20.226], [1.345, 5.465, 20.321], [6.62, 7.001, 25.289], [1.368, 0.6, 25.717], [10.164, 6.666, 20.01], [4.928, 0.286, 20.406], [1.365, 3.042, 25.666], [1.806, 5.653, 18.166], [1.433, 4.197, 22.011], [4.865, 3.044, 25.67], [8.507, 5.369, 20.305], [3.117, 3.0, 23.71], [8.682, 2.909, 18.013], [6.606, 2.897, 21.636], [8.367, 5.854, 25.723], [3.233, 9.487, 19.871], [4.809, 4.161, 22.015], [3.088, 4.08, 19.915], [1.395, 1.683, 21.746], [10.118, 8.257, 23.71], [6.619, 8.255, 23.706], [6.611, 8.057, 21.607], [10.119, 7.004, 25.295], [4.869, 5.852, 25.712], [6.38, 6.945, 19.769], [10.12, 3.007, 23.709], [8.387, 4.097, 22.028], [3.12, 6.999, 25.285], [3.119, 8.251, 23.701], [10.12, 1.75, 25.29], [6.621, 0.282, 23.899], [6.62, 1.748, 25.294], [3.067, 2.706, 21.582], [0.909, 2.557, 18.161], [8.37, 0.6, 25.716], [1.369, 9.665, 24.188], [3.119, 1.748, 25.294], [10.181, 8.063, 21.59], [4.908, 1.629, 21.912], [8.368, 8.296, 25.662], [3.034, 8.157, 21.54], [4.868, 8.293, 25.659], [8.371, 3.042, 25.664], [4.868, 4.41, 24.191], [6.62, 5.53, 23.9], [8.369, 4.417, 24.194], [6.631, 1.63, 20.029], [8.386, 1.468, 21.798], [1.429, 6.841, 21.786], [1.371, 8.294, 25.661], [4.87, 9.664, 24.188], [4.812, 9.422, 21.985], [6.788, 1.968, 17.977], [1.371, 5.853, 25.718], [3.098, 6.088, 16.023], [6.614, 3.003, 23.713], [6.504, 6.555, 16.07], [4.865, 5.64, 18.17], [2.725, 3.507, 16.414], [4.865, 6.899, 21.799], [8.546, 9.525, 15.565], [3.013, 6.675, 17.69], [5.537, 0.244, 18.21], [2.161, 8.196, 17.558], [9.678, 9.391, 20.12], [8.254, 0.401, 18.496], [7.574, 7.786, 15.606], [7.031, 0.252, 13.831], [8.347, 9.388, 22.102], [8.428, 0.152, 20.37], [6.428, 6.479, 18.005], [3.145, 6.746, 19.903], [10.164, 4.173, 20.163], [2.303, 9.852, 18.327], [5.805, 9.23, 17.392], [7.243, 1.666, 15.995], [0.728, 4.998, 15.544], [6.741, 9.61, 20.258], [8.749, 4.636, 14.498], [7.002, 8.111, 13.986], [0.787, 10.357, 18.487], [8.48, 0.725, 15.071], [9.782, 1.206, 16.308], [7.472, 2.952, 13.028], [7.318, 8.226, 17.543], [9.958, 1.775, 18.084]]}, "structure_after_r2SCAN": {"cell_angstrom": [10.5, 10.5, 31.0], "elements": "O O Si O Si Si Si O O O O Si O O O O O O O Si O Si O Si O Si Si O O Si O Si O O O O O Si O O Si O Si Si O O Si O O O O Si Si O O O Si O Si O O O O O O O O Si O Si Si O Hf O O Hf O Hf O O Hf O Hf O O O O O Hf Hf O O Hf O O O O Hf O O Hf O O O O O O O Hf Hf O O O O Hf O Hf O Hf Hf O O Hf Hf Hf O O Hf O O Hf O Hf O O O O Hf O Hf O O O O O O O O V O O O O V O O W V O O V V O O O O O O W O O O V", "tags": "01110001101101101001010101101101101111000100010111111011000110001001110122111111122221211221121121211211112212212122222112221121222221112211212111111111111111111111111111111", "positions_angstrom": [[1.367, 3.552, 9.308], [0.647, 4.969, 11.32], [6.749, 5.045, 9.844], [4.099, 4.919, 11.689], [2.68, 0.043, 7.513], [1.785, 3.06, 7.812], [7.221, 2.867, 6.197], [5.765, 9.305, 15.807], [8.691, 0.48, 11.096], [1.906, 1.447, 7.745], [6.743, 9.231, 11.74], [3.694, 8.434, 12.402], [5.672, 4.278, 8.9], [4.59, 9.497, 13.279], [4.421, 7.068, 12.886], [3.459, 10.0, 8.859], [7.627, 5.399, 18.192], [0.466, 3.497, 6.887], [2.461, 7.602, 8.839], [9.892, 0.986, 12.017], [6.526, 1.433, 5.796], [10.156, 6.052, 12.001], [8.234, 2.994, 7.549], [7.232, 10.415, 10.747], [9.153, 5.465, 6.819], [5.284, 5.921, 12.146], [6.333, 2.606, 11.848], [6.089, 9.77, 7.03], [6.286, 1.218, 11.022], [6.244, 9.391, 13.288], [8.081, 5.749, 9.138], [0.718, 8.855, 11.249], [-0.051, 2.361, 11.359], [5.876, 3.805, 6.41], [2.921, 4.24, 13.961], [10.262, 7.523, 11.31], [6.084, 6.228, 10.761], [1.069, 3.455, 10.903], [10.291, 7.312, 8.132], [7.688, 7.738, 7.607], [4.943, 3.433, 7.721], [3.316, 1.474, 19.871], [8.811, 6.591, 7.94], [9.366, 3.856, 6.667], [3.839, 0.305, 6.365], [4.138, 8.641, 10.895], [5.399, 0.698, 6.762], [2.388, 2.977, 11.708], [8.681, 5.36, 12.024], [2.914, 0.543, 17.429], [2.07, 8.416, 12.156], [9.916, 5.648, 14.858], [7.799, 4.531, 13.14], [5.242, 8.067, 8.82], [6.92, 3.776, 10.855], [4.61, 7.961, 17.796], [3.756, 8.474, 9.391], [8.5, 3.417, 5.277], [6.584, 8.789, 8.197], [4.873, 2.718, 12.588], [0.04, 6.342, 13.54], [1.533, 9.385, 7.217], [3.312, 3.668, 7.51], [7.314, 9.8, 9.246], [9.503, 1.162, 13.603], [0.505, 9.265, 9.609], [5.182, 1.82, 7.952], [2.324, 4.633, 15.434], [6.35, 5.291, 13.212], [3.555, 3.682, 12.564], [1.046, 8.33, 8.395], [0.419, 10.239, 12.014], [8.231, 9.557, 24.17], [4.733, 0.492, 25.697], [9.07, 6.831, 15.652], [3.088, 2.563, 18.124], [1.216, 9.169, 22.018], [4.672, 5.364, 20.356], [8.137, 6.74, 21.669], [5.017, 2.812, 17.898], [10.111, 2.594, 21.597], [9.978, 5.425, 23.888], [1.227, 4.306, 24.174], [2.981, 0.169, 23.885], [2.979, 5.416, 23.879], [9.72, 1.364, 19.941], [9.981, 0.174, 23.877], [6.472, 4.27, 20.217], [1.202, 5.358, 20.278], [6.481, 6.892, 25.27], [1.229, 0.491, 25.698], [10.021, 6.558, 20.0], [4.804, 0.197, 20.392], [1.226, 2.933, 25.648], [1.676, 5.606, 18.14], [1.306, 4.095, 21.978], [4.726, 2.934, 25.652], [8.372, 5.259, 20.298], [2.979, 2.89, 23.692], [8.583, 2.796, 18.035], [6.47, 2.792, 21.617], [8.228, 5.744, 25.704], [3.096, 9.405, 19.84], [4.662, 4.06, 21.984], [2.962, 3.988, 19.874], [1.267, 1.582, 21.746], [9.98, 8.147, 23.691], [6.48, 8.146, 23.687], [6.484, 7.95, 21.593], [9.981, 6.895, 25.276], [4.73, 5.743, 25.693], [6.272, 6.848, 19.739], [9.981, 2.898, 23.69], [8.254, 3.986, 22.004], [2.981, 6.889, 25.267], [2.98, 8.142, 23.683], [9.982, 1.641, 25.272], [6.482, 0.173, 23.88], [6.481, 1.639, 25.275], [2.932, 2.61, 21.567], [0.81, 2.48, 18.181], [8.231, 0.491, 25.698], [1.23, 9.556, 24.169], [2.98, 1.639, 25.276], [10.056, 7.947, 21.577], [4.782, 1.525, 21.906], [8.23, 8.186, 25.644], [2.905, 8.065, 21.513], [4.729, 8.184, 25.641], [8.232, 2.933, 25.646], [4.73, 4.301, 24.173], [6.481, 5.42, 23.882], [8.23, 4.308, 24.176], [6.511, 1.528, 20.02], [8.25, 1.337, 21.793], [1.311, 6.733, 21.738], [1.232, 8.185, 25.642], [4.732, 9.555, 24.169], [4.677, 9.319, 21.952], [6.702, 1.857, 17.966], [1.232, 5.744, 25.699], [3.044, 6.028, 16.024], [6.475, 2.894, 23.695], [6.427, 6.461, 16.038], [4.735, 5.543, 18.134], [2.66, 3.443, 16.418], [4.749, 6.79, 21.78], [8.502, 9.449, 15.589], [2.92, 6.605, 17.696], [5.425, 0.142, 18.194], [2.111, 8.147, 17.538], [9.574, 9.287, 20.108], [8.137, 0.275, 18.485], [7.525, 7.692, 15.642], [7.012, 0.194, 13.832], [8.215, 9.277, 22.077], [8.314, 0.032, 20.362], [6.315, 6.38, 17.985], [3.039, 6.66, 19.873], [10.031, 4.067, 20.146], [2.182, 9.801, 18.299], [5.754, 9.124, 17.414], [7.191, 1.568, 15.995], [0.701, 4.93, 15.511], [6.622, 9.501, 20.234], [8.73, 4.598, 14.478], [6.979, 8.054, 14.007], [0.655, 10.306, 18.421], [8.448, 0.641, 15.085], [9.738, 1.149, 16.325], [7.467, 2.925, 13.009], [7.272, 8.094, 17.551], [9.876, 1.672, 18.101]]}, "run_times": ["melt and quench of 2 cells with the learned potential PET-MAD, 64 runs (173 atoms): 3,516 to 6,441 s each on 4 vCPUs (AMD EPYC).", "r²SCAN relaxation, 128 runs (173 atoms): 107 to 1,546 s each on 16 vCPUs (AMD EPYC, Intel Xeon).", "HSE06 single point, 4 runs (173 atoms): 647 to 3,188 s each on 16 vCPUs (AMD EPYC, Intel Xeon)."]}